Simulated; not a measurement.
{"formula": "NiIr", "space_group": "Cm", "property": "relaxed structure and formation energy", "method": {"name": "r²SCAN", "program": "our DFT code", "known_error": "On magnetic metals in our tests, it missed measured formation enthalpies by 0.08 eV per atom and volumes by 2% on average. Its competing phases and elements may have used any of our builds. Put on one zero, their energies agreed within 0.13 meV per atom in nine of ten, but about one magnetic run in fifty ended in another state."}, "notes": ["A learned potential took the relaxation's first steps, and DFT finished it. No distortion of lower symmetry was looked for, except any that an order of spins or orbitals brings, so the crystal may be unstable against one.", "The values with spin–orbit coupling rest on a further run, with no atom moved and the spins started along c. All the others leave it out. In our tests on six compounds, our DFT code and VASP differed by 0.01 eV per atom on average in the coupling's effect on the formation energy.", "The hull is built from a list of measured and predicted phases of these elements, in the same method. Most of those were relaxed by a learned potential and then loosely by DFT, which in a few left the potential's cell as it was.", "In our tests the cohesive energies of 22 transition metals missed by 0.4 eV per atom on average, and a compound carries its elements' errors in proportion.", "The states at the Fermi level are averaged over about 0.1 eV.", "A label such as Ni1 counts that element's sites, in the structure's order.", "The formation energy is relative to ferromagnetic fcc Ni and fcc Ir.", "r²SCAN can give a metal moments that are too large, or that the real one lacks, and can choose the wrong order."], "values": {"formation_energy_eV_per_atom": 0.052, "energy_above_hull_meV_per_atom": 73, "cohesive_energy_eV_per_atom": 5.84, "band_gap_eV": 0.0, "states_at_fermi_level_per_eV_per_atom": 1.22, "unenhanced_sommerfeld_coefficient_mJ_per_K2_per_mol_of_atoms": 2.87, "density_g_per_cm3": 16.5, "volume_Å3_per_atom": 12.62, "magnetic_order": "ferromagnetic", "kind_of_order_is_decided_in_this_method": true, "net_moment_μB_per_formula_unit": 1.16, "formation_energy_with_spin_orbit_eV_per_atom": 0.04, "band_gap_with_spin_orbit_eV": 0.0, "states_at_fermi_level_with_spin_orbit_per_eV_per_atom": 1.26, "dimensions_of_bonding": 3, "is_polar": true, "nearest_neighbours_Å": {"Ni–Ir": 2.54}, "neighbours": {"Ni1": "7 Ir at 2.56 to 2.61 Å and 5 Ni (2 at 2.59, 1 at 2.63 and 2 at 2.67 Å) [anticuboctahedron]", "Ni2": "7 Ir at 2.57 to 2.63 Å and 5 Ni (2 at 2.59, 1 at 2.63 and 2 at 2.67 Å) [anticuboctahedron]", "Ni3": "6 Ir (1 at 2.54, 2 at 2.61 and 3 at 2.62 Å) and 6 Ni (4 at 2.59 and 2 at 2.67 Å) [anticuboctahedron]", "Ir1": "6 Ni at 2.57 to 2.62 Å and 6 Ir (2 at 2.62, 2 at 2.63 and 2 at 2.67 Å) [anticuboctahedron]", "Ir2": "7 Ni (1 at 2.54, 2 at 2.60 and 4 at 2.61 Å) and 5 Ir (1 at 2.60, 2 at 2.63 and 2 at 2.67 Å) [anticuboctahedron]", "Ir3": "7 Ni at 2.56 to 2.63 Å and 5 Ir (1 at 2.60, 2 at 2.62 and 2 at 2.67 Å) [anticuboctahedron]"}, "lowest_mixture_of_other_formulas": [{"formula": "NiIr2", "space_group": "Immm", "share_of_atoms": 0.75, "formation_energy_eV_per_atom": -0.007, "structure_is_from": "Alexandria"}, {"formula": "Ni", "share_of_atoms": 0.25}], "energy_above_that_mixture_meV_per_atom": 57}, "structure": {"cell": {"a": 9.466, "b": 2.669, "c": 6.219, "beta": 105.36}, "sites": [["Ni", "2a", 0, 0, 0], ["Ni", "2a", 0.0541, 0, 0.6057], ["Ni", "2a", 0.3909, 0, 0.275], ["Ir", "2a", 0.3351, 0, 0.6652], ["Ir", "2a", 0.6663, 0, 0.3294], ["Ir", "2a", 0.7217, 0, 0.9421]], "relaxed_in": "r²SCAN", "before_relaxation": {"source": "a calculated one from the Alexandria database", "space_group": "Cm", "cell": {"a": 9.521, "b": 2.7, "c": 6.236, "beta": 105.25}, "sites": [["Ni", "2a", 0, 0, 0], ["Ni", "2a", 0.0541, 0, 0.6083], ["Ni", "2a", 0.3894, 0, 0.2766], ["Ir", "2a", 0.3338, 0, 0.6679], ["Ir", "2a", 0.6658, 0, 0.3325], ["Ir", "2a", 0.7194, 0, 0.9438]]}}, "notes_on_the_results": {"notes": ["The crystal lies 73 meV per atom above another structure of this formula, one from Alexandria in space group I4_1/amd. That structure has a formation energy of −0.021 eV per atom and 12.4 Å³ per atom, and is listed with 4 atoms in its primitive cell. On its own mesh of k-points, that structure's gap is zero in r²SCAN."]}, "run_times": {"relaxation_and_ground_state": ["The learned potential PET-OMat, first guess at the structure, which DFT may not use (6 atoms): 8 s on 4 vCPUs (AMD EPYC).", "Our DFT code, r²SCAN single point, 15 runs (6 atoms): from 18 s (120 k-points, spin-polarised) to 3.0 min (675 k-points, spin-polarised, light settings) on 4 vCPUs (Intel Xeon), summing to 19 min.", "Our DFT code, r²SCAN single point (6 atoms, 1,152 k-points, spin-polarised): 40 s on 16 vCPUs (Intel Xeon).", "Our DFT code, r²SCAN relaxation, 2 runs (6 atoms, 480 k-points): 16 s (5 steps) and 40 s (spin-polarised, 6 steps) on 16 vCPUs (Intel Xeon).", "Our DFT code, r²SCAN single point with band energies, 2 runs (6 atoms, 1,152 k-points, spin-polarised): 40 s (bands at 388 k-points) and 97 s (bands at 389 k-points) on 16 vCPUs (Intel Xeon).", "Our DFT code, r²SCAN single point with density of states (6 atoms, 270 k-points, 2,160-point k-mesh for the density of states, spin-polarised): 27 s on 16 vCPUs (Intel Xeon).", "Our DFT code, r²SCAN+SOC single point with density of states (6 atoms, 270 k-points, 2,160-point k-mesh for the density of states): 3.2 min on 16 vCPUs (Intel Xeon).", "Together these used 3.3 vCPU-hours."]}}